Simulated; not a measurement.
{"formula": "NaCl3", "space_group": "Pm-3n", "property": "orbital make-up of the electronic states", "method": {"name": "r²SCAN, with Löwdin's projections of the states", "program": "our DFT code", "known_error": "In our tests on 61 crystals, our DFT code and VASP agreed within 0.05 eV on a centre and 1 point on a share nine times in ten, but another choice of orbitals often changes a share by 10 to 60% of itself, and typically moves a centre by 0.1 eV, or by 0.3 for an early metal's d and 0.7 for a metal's p."}, "notes": ["Our DFT code projects the states on free atoms' orbitals, made orthogonal by Löwdin's method, and our own script averages over energy, so counts and shares are approximate.", "A shell's centre is the mean energy of the middle 80% of its filled states, over all its element's atoms, and its marks are the means around their 10% and 90% points. Its count includes its share of the bonds, so a formally empty shell has one too.", "Energies are from the Fermi level, and states are counted down to −17 eV. A shell may have gaps between its marks, so its centre is a mean and needn't be a level. Weight in a distant band can pull a mark far out, and the centre too.", "Densities of states are of both spins, and are converged to about 5%, except beside narrow peaks and in dips. Those at the Fermi level are averaged over about 0.1 eV, so beside a steep edge they take in its tail.", "The rest of the states lies in shells that aren't named, such as most elements' outer s, or in no orbital, as between the atoms. Most metals' empty p shells aren't projected on, so their neighbours' counts and shares take in part of that weight.", "The remaining notes are on the crystal's structure and ground state.", "A real form can lie above another if it is made at high pressure or temperature. DFT can also misrank two forms, as r²SCAN puts rutile above anatase, and hcp Co above bcc.", "Without a U, r²SCAN can turn an insulating oxide or halide with moments into a metal.", "r²SCAN can give a metal moments that are too large, or that the real one lacks, and can choose the wrong order."], "caution": "The crystal's structure or ground state is in some doubt; see the notes after the results.", "values": {"filled_shells": {"Cl 3p": {"electrons_per_atom": 5.3, "centre_eV": -1.69, "lower_mark_eV": -3.7, "upper_mark_eV": -0.3}}, "states_at_the_fermi_level_per_eV_per_atom": 0.36, "mean_states_per_eV_per_atom_in_ranges_from_the_fermi_level": {"−1.5 to 0 eV": 1.31, "−0.3 to 0 eV": 1.33, "0 to 0.3 eV": 0.22, "0 to 1.5 eV": 0.24}, "shares_at_the_fermi_level_percent": {"Cl 3p": 98, "the rest": 2}, "states_at_the_fermi_level_per_eV_per_atom_of_its_element": {"Cl 3p": 0.47}}, "structure": {"cell": {"a": 5.461}, "sites": [["Na", "2a", 0, 0, 0], ["Cl", "6c", 0.25, 0, 0.5]], "relaxed_in": "r²SCAN", "starting_structure": "a calculated one from the Materials Project"}, "ground_state": {"method": "r²SCAN", "program": "our DFT code", "energy_above_hull_meV_per_atom": 325, "magnetic_order": "ferromagnetic", "kind_of_order_is_decided_in_this_method": false}, "notes_on_the_results": {"notes": ["Within 1.5 eV of the Fermi level the density of states, per eV and atom and averaged over about 0.1 eV, is highest (2.25) at −0.35 eV. It stays above half of that from −1.08 to −0.12 eV. Within 1.5 eV of the Fermi level it is lowest (0.19) at +0.30 eV.", "The remaining notes are on the crystal's structure and ground state.", "Another structure of this formula, one from OQMD in space group R-3m, lies 265 meV per atom below the crystal.", "The magnetic order is undecided, since the lowest states are too close to rank with confidence."]}, "run_times": {"this_property": ["Our DFT code, r²SCAN single point with density of states, 4 runs (8 atoms, 12×12×12 k-mesh for the density of states, spin-polarised): from 14 s (7×7×7 k-mesh) to 23 s (10×10×10 k-mesh) on 16 vCPUs (Intel Xeon), summing to 69 s."]}}